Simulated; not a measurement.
{"formula": "KSmSe2", "space_group": "R-3m", "property": "infrared spectrum", "method": {"name": "r²SCAN+rVV10, from the harmonic vibrations at Γ and the Born charges, with the response to a field in r²SCAN", "program": "our DFT code", "known_error": "In our tests of r²SCAN on 200 measured infrared and Raman lines of 41 crystals, half of the frequencies were within 1.6% and nine in ten within 7%, soft ones worst, but no intensity was compared with a measurement; none of those tests used our PAW files with 4f in the core."}, "notes": ["By symmetry, the optical modes are A1g + Eg, seen in Raman spectra alone; and 2A2u + 2Eu, seen in infrared spectra alone.", "Only a few kinds of bond are examined in naming a mode's motion, so it may also stretch others.", "The lines are at their harmonic, transverse frequencies. Stability away from Γ wasn't calculated. Intensities are areas, averaged over directions and for a mole of the formula as it's written. A relative one has the largest as 100, and is null where symmetry forbids the line. Brackets give the direction of the field that is absorbed. Only the main shares of the kinetic energy are given.", "The remaining notes are on the crystal's structure and ground state.", "Sm is calculated as trivalent, with its 4f electrons held in the core, so their moment and levels are left out. Its PAW file is pslibrary's, regenerated with an added f projector that was set by agreement with VASP.", "Sm's empty 4f level may really lie below the conduction band, and narrow the gap.", "The gap in r²SCAN+rVV10 is usually too narrow, unless a real 4f level lies inside it."], "values": {"infrared_active_lines": 4, "strongest_line_cm-1": 131, "its_intensity_km_per_mol": 616, "total_intensity_km_per_mol": 844, "highest_polar_longitudinal_frequency_cm-1": 208, "lines": [{"frequency_cm-1": 99, "symmetry": "Eu (⊥ c)", "relative_intensity": 9, "raman_active": false, "kinetic_energy": "K 62%, Sm 35%"}, {"frequency_cm-1": 130, "symmetry": "Eg", "relative_intensity": null, "raman_active": true, "kinetic_energy": "Se 100%"}, {"frequency_cm-1": 131, "symmetry": "Eu (⊥ c)", "relative_intensity": 100, "raman_active": false, "kinetic_energy": "Se 51%, K 27%, Sm 22%", "motion": "stretches Sm–Se"}, {"frequency_cm-1": 151, "symmetry": "A2u (∥ c)", "relative_intensity": 23, "raman_active": false, "kinetic_energy": "K 77%, Se 22%"}, {"frequency_cm-1": 162, "symmetry": "A1g", "relative_intensity": null, "raman_active": true, "kinetic_energy": "Se 100%"}, {"frequency_cm-1": 178, "symmetry": "A2u (∥ c)", "relative_intensity": 5, "raman_active": false, "kinetic_energy": "Sm 57%, Se 32%", "motion": "stretches Sm–Se"}]}, "structure": {"cell": {"a": 4.254, "c": 22.691}, "sites": [["K", "3a", 0, 0, 0], ["Sm", "3b", 0, 0, 0.5], ["Se", "6c", 0, 0, 0.2373]], "relaxed_in": "r²SCAN+rVV10", "starting_structure": "a calculated one from the Materials Project"}, "ground_state": {"method": "r²SCAN+rVV10", "program": "our DFT code", "energy_above_hull_meV_per_atom": 0, "magnetic_order_without_4f_moments": "none"}, "notes_on_the_results": {"notes": ["The Born charges, as means over directions and each element's atoms, are 1.23 for K, 3.59 for Sm and −2.41 for Se. A line's dipole needn't follow from the mean Born charges, since their principal values run from 0.99 to 1.70 for K, from 1.87 to 4.45 for Sm and from −2.72 to −1.79 for Se."]}, "run_times": {"this_property": ["Our DFT code, r²SCAN+rVV10 finite-difference Γ-point phonons with their ground state (4 atoms, 196 k-points): 72 s on 16 vCPUs (AMD EPYC).", "Our DFT code, r²SCAN DFPT permittivity and Born charges with their ground state (4 atoms, 196 k-points, 256-point k-mesh for the field's response in a reduced basis, 672-point k-mesh for the sum of the electric susceptibility): 3.0 min on 4 vCPUs (AMD EPYC).", "Together these used 31 vCPU-minutes."]}}